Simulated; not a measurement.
{"material": "amorphous Pr₀.₉Sc₀.₁O₁.₅ on monolayer MoS₂", "family": "amorphous insulators on monolayer channels", "design": {"channel": "MoS2", "host": "Pr", "guest": "Sc", "share": 0.1, "nitrogen": 0}, "what": "one periodic stack of partly crystallised Pr₀.₉Sc₀.₁O₁.₅ and monolayer MoS₂, with two interfaces", "formula": "Mo12Pr36Sc4H8O64S24", "method": "A stack is periodic, with one perfect trigonal prismatic sheet of 12 formula units between the two faces of a film of the insulator. The film was melted and quenched alone by the learned potential PET-MAD, with every mass set to 25 u, and four hydrogens on each face, which extra anions balance (two H₂O in an oxide). Restraints kept it within 21 Å, the anions apart, and each hydrogen on an anion near its face. That potential, with D3's dispersion, laid the sheet on the film and set the stack's height. Then r²SCAN+rVV10 relaxed its atoms for up to about eight steps at Γ, and r²SCAN at one other k-point lined up the sheet and the film's middle by the potentials at their atoms. The insulator's edges are medians over 6 cells of the glass alone, which PET-MAD quenched and r²SCAN relaxed. They are from PBE0 with 1/ε∞ of exact exchange, in one snapshot of PET-MAD's zero-point and 300 K vibrations. The sheet is cut from the 2H crystal, as r²SCAN+rVV10 relaxes that. Its edges are the free sheet's in HSE06, each moved as spin–orbit coupling moves r²SCAN's. The code is our DFT code, but for the crystal, the spin–orbit shifts and the glass's ε∞, which are VASP's.", "check_against_measurements": {"summary": "This method failed its check, against 20 barriers for holes by photoemission on MoS₂ and WS₂ of one or more layers. A change of insulator was 1.31 eV off (root mean square), where 0.5 was allowed and predicting no change gives 1.28. The values were 1.0 eV off, and the worst, one each of TiO₂ and ZnO, 2.5 eV. Three changes of channel on silica were 0.95 eV off, against 0.57. Six conduction edges by internal photoemission were from 0.4 eV too low to 1.4 eV too high. These figures are from before hydrogen was tethered to the anions in the melt. The channel's gap, which the barrier for electrons subtracts, is unchecked, as are the density, the permittivity and the bonds.", "properties": {}}, "known_limit": "Where our DFT code holds a lanthanide's 4f shell in the core, it uses pslibrary's PAW files with an added f projector. That projector was set by agreement with VASP, so a repeat in VASP isn't wholly independent.", "caveats": ["The barriers rest on the dipoles of the film's faces, which the potential and the assumed amount of hydrogen set, and the standard errors leave that out. The potential feels no long-range field, and nothing keeps a film unpolarised. So a stack's barriers are for the film's middle, between faces whose own can differ by 2 eV. An insulator that is grown on a sheet may meet it quite differently, and its screening of the sheet's gap isn't included.", "A stack has a gap if r²SCAN gives it over 0.3 eV at its one k-point. The others are averaged in, and the mean is unsound if they are the majority.", "The learned potential treated Pr as La. DFT has Pr with its 4f shell in the core, so the edges leave out any 4f levels.", "By our own rule, a cell is partly crystallised if its cations' strongest Bragg peak is over half a perfect crystal's. Glassy ones have 0.15 to 0.4 of it, and some lie between.", "The hybrid's gaps of these glasses can miss those of real films by about 2 eV either way. Silica's is 9.9 eV against a measured 8.9 (Afanas'ev and Stesmans, 2000).", "The quick quench leaves defects in some films, such as molecules of water, or silicon with under four anions."], "this_stack": {"electron_barrier_ev": 3.89, "hole_barrier_ev": -1.023, "r2scan_gap_at_one_k_point_ev": 0.088}, "mean_of_all_stacks": {"electron_barrier_ev": 3.476, "hole_barrier_ev": -0.607, "percent_with_a_gap": 75.0}, "partly_crystallised": true, "strongest_bragg_peak_of_the_cations": 0.524, "closest_pair_across_without_hydrogen": {"atoms": "S–O", "angstrom": 2.85}, "hydrogens_on_no_anion": 0, "oxygens_with_two_or_more_hydrogens": 0, "quench_ps": 14.4, "structure_from_learned_potential": {"lattice_angstrom": [[11.0, 0.0, 0.0], [-5.5, 9.526, 0.0], [0.0, 0.0, 24.75]], "sites_fractional": [["Mo", 0.1805, 0.6528, 0.0573], ["S", 0.847, 0.3205, 0.9947], ["S", 0.8464, 0.3188, 0.1206], ["Mo", 0.3468, 0.9878, 0.0562], ["S", 0.0129, 0.6525, 0.9961], ["S", 0.014, 0.6539, 0.1205], ["Mo", 0.1789, 0.1526, 0.0559], ["S", 0.8465, 0.8225, 0.9958], ["S", 0.8464, 0.8211, 0.1206], ["Mo", 0.3452, 0.484, 0.0557], ["S", 0.0119, 0.1539, 0.9937], ["S", 0.0145, 0.1544, 0.1196], ["Mo", 0.5133, 0.8195, 0.0571], ["S", 0.1784, 0.4866, 0.9935], ["S", 0.1824, 0.4871, 0.1196], ["Mo", 0.5128, 0.3184, 0.056], ["S", 0.1789, 0.9856, 0.9936], ["S", 0.1814, 0.9886, 0.1195], ["Mo", 0.6816, 0.653, 0.0573], ["S", 0.3441, 0.3177, 0.9932], ["S", 0.3459, 0.3181, 0.1184], ["Mo", 0.8467, 0.9881, 0.0577], ["S", 0.515, 0.6531, 0.9946], ["S", 0.5127, 0.6485, 0.1182], ["Mo", 0.6796, 0.1531, 0.0573], ["S", 0.346, 0.8191, 0.994], ["S", 0.3453, 0.8221, 0.1189], ["Mo", 0.8464, 0.4853, 0.0581], ["S", 0.5142, 0.1517, 0.9934], ["S", 0.5124, 0.1529, 0.1192], ["Mo", 0.0136, 0.8213, 0.0578], ["S", 0.6832, 0.4882, 0.9945], ["S", 0.6785, 0.4851, 0.1201], ["Mo", 0.0135, 0.32, 0.0572], ["S", 0.6811, 0.9878, 0.9947], ["S", 0.6791, 0.9867, 0.1204], ["Sc", 0.9887, 0.8892, 0.767], ["O", 0.6955, 0.3629, 0.7059], ["O", 0.461, 0.744, 0.2181], ["Pr", 0.9764, 0.2222, 0.8175], ["Pr", 0.1981, 0.633, 0.3484], ["O", 0.612, 0.759, 0.6759], ["Pr", 0.3263, 0.9123, 0.7612], ["O", 0.7687, 0.7634, 0.7866], ["Pr", 0.0185, 0.5432, 0.733], ["Pr", 0.1387, 0.2147, 0.6911], ["O", 0.4977, 0.9562, 0.5397], ["Pr", 0.6973, 0.9279, 0.7443], ["Pr", 0.3653, 0.7538, 0.4889], ["O", 0.5067, 0.3998, 0.4954], ["O", 0.316, 0.9354, 0.4561], ["O", 0.3246, 0.365, 0.2432], ["O", 0.6073, 0.91, 0.4362], ["Pr", 0.8806, 0.6999, 0.334], ["O", 0.3196, 0.8732, 0.8601], ["O", 0.6493, 0.5365, 0.3828], ["Pr", 0.8803, 0.3117, 0.2862], ["O", 0.0395, 0.0228, 0.6212], ["O", 0.9504, 0.5123, 0.6404], ["Pr", 0.5735, 0.8473, 0.3006], ["O", 0.7191, 0.0816, 0.8268], ["Pr", 0.1397, 0.5079, 0.6012], ["O", 0.4809, 0.6486, 0.868], ["O", 0.2017, 0.3054, 0.786], ["O", 0.2466, 0.5448, 0.4279], ["O", 0.8375, 0.5334, 0.4699], ["O", 0.0393, 0.6742, 0.2698], ["O", 0.0283, 0.272, 0.6278], ["Pr", 0.4748, 0.8757, 0.6283], ["O", 0.3977, 0.6028, 0.3113], ["O", 0.2217, 0.3871, 0.5325], ["O", 0.1273, 0.6395, 0.5165], ["O", 0.4741, 0.8111, 0.7849], ["Pr", 0.8034, 0.4936, 0.5659], ["Pr", 0.3402, 0.2238, 0.8187], ["O", 0.1916, 0.4903, 0.7002], ["O", 0.1233, 0.5157, 0.8173], ["O", 0.2096, 0.123, 0.4984], ["Pr", 0.342, 0.5544, 0.7726], ["Pr", 0.7283, 0.0878, 0.5113], ["O", 0.5936, 0.0501, 0.6956], ["O", 0.9439, 0.0537, 0.7502], ["Pr", 0.9299, 0.0594, 0.3706], ["Sc", 0.3192, 0.537, 0.24], ["Pr", 0.4185, 0.1225, 0.526], ["O", 0.502, 0.3515, 0.887], ["O", 0.9198, 0.7319, 0.8868], ["Sc", 0.6378, 0.398, 0.4401], ["O", 0.9165, 0.7706, 0.6968], ["O", 0.8989, 0.3308, 0.5451], ["O", 0.4839, 0.1609, 0.7766], ["O", 0.252, 0.7765, 0.6836], ["Sc", 0.7003, 0.2735, 0.7759], ["O", 0.9083, 0.8618, 0.4301], ["Pr", 0.1437, 0.1302, 0.2483], ["Pr", 0.2788, 0.3278, 0.4457], ["O", 0.3345, 0.1374, 0.2881], ["O", 0.0827, 0.762, 0.7871], ["Pr", 0.6749, 0.7336, 0.4376], ["O", 0.362, 0.3307, 0.6452], ["Pr", 0.4796, 0.3707, 0.3125], ["Pr", 0.788, 0.8225, 0.6049], ["O", 0.1244, 0.5038, 0.2554], ["O", 0.718, 0.452, 0.2772], ["O", 0.7933, 0.4641, 0.8099], ["Pr", 0.6894, 0.5816, 0.7123], ["Pr", 0.4595, 0.5075, 0.5757], ["O", 0.0838, 0.0379, 0.8406], ["O", 0.7553, 0.0231, 0.5972], ["O", 0.9638, 0.4231, 0.3619], ["O", 0.2002, 0.0307, 0.7271], ["Pr", 0.112, 0.8599, 0.6384], ["O", 0.3871, 0.8714, 0.3408], ["Pr", 0.9948, 0.4277, 0.46], ["O", 0.886, 0.2884, 0.7462], ["O", 0.5047, 0.4652, 0.7801], ["Pr", 0.0502, 0.1602, 0.5497], ["O", 0.6214, 0.2558, 0.5946], ["Pr", 0.2336, 0.0012, 0.3632], ["O", 0.6466, 0.2209, 0.4666], ["Pr", 0.8014, 0.2374, 0.6461], ["O", 0.9881, 0.1826, 0.2847], ["O", 0.9549, 0.1849, 0.4571], ["O", 0.6353, 0.729, 0.5289], ["O", 0.3723, 0.6681, 0.5789], ["O", 0.1781, 0.1853, 0.3748], ["Pr", 0.1008, 0.6782, 0.8688], ["Pr", 0.0507, 0.795, 0.4784], ["Pr", 0.4706, 0.207, 0.6704], ["O", 0.0764, 0.7441, 0.3853], ["O", 0.3422, 0.0171, 0.6112], ["O", 0.7161, 0.0987, 0.329], ["Pr", 0.5289, 0.8943, 0.8717], ["O", 0.9454, 0.7553, 0.5638], ["Pr", 0.549, 0.0663, 0.3917], ["O", 0.7396, 0.8197, 0.34], ["O", 0.4734, 0.2429, 0.39], ["O", 0.035, 0.9394, 0.3112], ["Pr", 0.6822, 0.5776, 0.8513], ["O", 0.6725, 0.5658, 0.6183], ["H", 0.0795, 0.7511, 0.2446], ["H", 0.0937, 0.5763, 0.2501], ["H", 0.7292, 0.4725, 0.239], ["H", 0.4727, 0.7913, 0.1843], ["H", 0.5066, 0.3113, 0.9209], ["H", 0.4407, 0.5945, 0.9004], ["H", 0.0592, 0.9774, 0.8716], ["H", 0.9197, 0.7764, 0.9204]]}, "structure_after_r2scan": {"lattice_angstrom": [[11.0, 0.0, 0.0], [-5.5, 9.526, 0.0], [0.0, 0.0, 24.75]], "sites_fractional": [["Mo", 0.233, 0.675, 0.062], ["S", 0.9009, 0.3416, 0.9994], ["S", 0.8979, 0.3414, 0.1258], ["Mo", 0.3997, 0.0109, 0.0609], ["S", 0.0673, 0.6755, 0.9991], ["S", 0.0671, 0.6752, 0.1252], ["Mo", 0.233, 0.1753, 0.0632], ["S", 0.9004, 0.845, 0.0007], ["S", 0.9012, 0.842, 0.1262], ["Mo", 0.4009, 0.5079, 0.0634], ["S", 0.0659, 0.1755, 0.0004], ["S", 0.0665, 0.1753, 0.1267], ["Mo", 0.5677, 0.8412, 0.0624], ["S", 0.2334, 0.5071, 0.9998], ["S", 0.2341, 0.5095, 0.1258], ["Mo", 0.5664, 0.3419, 0.062], ["S", 0.2319, 0.0102, 0.9986], ["S", 0.2338, 0.0085, 0.1256], ["Mo", 0.7347, 0.6749, 0.0627], ["S", 0.3974, 0.3413, 0.0002], ["S", 0.4017, 0.3413, 0.1259], ["Mo", 0.8993, 0.0091, 0.0636], ["S", 0.5678, 0.6733, 0.0007], ["S", 0.5694, 0.6749, 0.1256], ["Mo", 0.7326, 0.1748, 0.062], ["S", 0.4012, 0.8419, 0.9987], ["S", 0.3996, 0.8457, 0.1227], ["Mo", 0.9001, 0.5085, 0.0621], ["S", 0.5673, 0.1764, 0.9981], ["S", 0.5656, 0.1751, 0.1247], ["Mo", 0.0675, 0.8426, 0.0623], ["S", 0.7332, 0.5087, 0.999], ["S", 0.7335, 0.5075, 0.1255], ["Mo", 0.0662, 0.342, 0.0634], ["S", 0.7337, 0.0079, 0.9992], ["S", 0.7312, 0.0082, 0.1261], ["Sc", 0.976, 0.89, 0.7608], ["O", 0.6787, 0.361, 0.7006], ["O", 0.4479, 0.718, 0.2203], ["Pr", 0.9709, 0.2332, 0.8058], ["Pr", 0.1735, 0.6156, 0.3499], ["O", 0.5867, 0.7451, 0.6766], ["Pr", 0.3132, 0.9137, 0.7613], ["O", 0.7642, 0.7701, 0.7844], ["Pr", 0.9932, 0.5483, 0.7267], ["Pr", 0.1248, 0.2034, 0.6834], ["O", 0.4758, 0.9457, 0.5367], ["Pr", 0.6818, 0.9275, 0.7398], ["Pr", 0.3447, 0.7405, 0.4874], ["O", 0.4881, 0.3971, 0.4941], ["O", 0.2957, 0.9232, 0.4544], ["O", 0.3141, 0.3529, 0.2419], ["O", 0.582, 0.8922, 0.4332], ["Pr", 0.8599, 0.6853, 0.3392], ["O", 0.3075, 0.8693, 0.862], ["O", 0.6248, 0.5219, 0.3821], ["Pr", 0.8533, 0.2997, 0.2894], ["O", 0.019, 0.0092, 0.6168], ["O", 0.9352, 0.5124, 0.635], ["Pr", 0.5453, 0.8298, 0.3052], ["O", 0.7059, 0.0942, 0.8203], ["Pr", 0.1166, 0.4923, 0.5948], ["O", 0.5355, 0.6916, 0.8832], ["O", 0.1935, 0.3126, 0.7722], ["O", 0.2212, 0.5254, 0.4272], ["O", 0.8174, 0.5248, 0.4679], ["O", 0.9887, 0.6426, 0.2663], ["O", 0.0078, 0.258, 0.6224], ["Pr", 0.4564, 0.87, 0.6247], ["O", 0.3754, 0.5836, 0.317], ["O", 0.205, 0.3737, 0.5289], ["O", 0.1039, 0.6256, 0.5139], ["O", 0.4606, 0.8074, 0.7843], ["Pr", 0.7854, 0.4892, 0.5637], ["Pr", 0.3359, 0.245, 0.8118], ["O", 0.1659, 0.4847, 0.6892], ["O", 0.1134, 0.5155, 0.8098], ["O", 0.1872, 0.1063, 0.4912], ["Pr", 0.3247, 0.5591, 0.7559], ["Pr", 0.7054, 0.0737, 0.51], ["O", 0.5744, 0.0459, 0.6942], ["O", 0.929, 0.0515, 0.7436], ["Pr", 0.9025, 0.0437, 0.3687], ["Sc", 0.2985, 0.519, 0.2465], ["Pr", 0.4012, 0.1125, 0.5232], ["O", 0.4895, 0.3635, 0.8858], ["O", 0.8928, 0.6896, 0.8993], ["Sc", 0.6178, 0.3868, 0.4399], ["O", 0.9056, 0.7529, 0.6966], ["O", 0.8744, 0.3151, 0.544], ["O", 0.4668, 0.1628, 0.7722], ["O", 0.2335, 0.7637, 0.687], ["Sc", 0.6853, 0.2687, 0.7708], ["O", 0.8905, 0.8468, 0.4269], ["Pr", 0.1275, 0.1212, 0.258], ["Pr", 0.2654, 0.3173, 0.4415], ["O", 0.3257, 0.1162, 0.2901], ["O", 0.0692, 0.7703, 0.7868], ["Pr", 0.6558, 0.7205, 0.4365], ["O", 0.3556, 0.3352, 0.6463], ["Pr", 0.4614, 0.3502, 0.3134], ["Pr", 0.7698, 0.8144, 0.6031], ["O", 0.1041, 0.4949, 0.257], ["O", 0.6917, 0.4143, 0.2782], ["O", 0.7818, 0.4662, 0.8025], ["Pr", 0.6692, 0.5754, 0.7087], ["Pr", 0.4427, 0.5022, 0.5729], ["O", 0.0835, 0.0652, 0.8383], ["O", 0.7282, 0.0099, 0.598], ["O", 0.9362, 0.4157, 0.3643], ["O", 0.1852, 0.0238, 0.7208], ["Pr", 0.0943, 0.8482, 0.6351], ["O", 0.3608, 0.8554, 0.3415], ["Pr", 0.9721, 0.4151, 0.4591], ["O", 0.8712, 0.2913, 0.7372], ["O", 0.4901, 0.4789, 0.7785], ["Pr", 0.0315, 0.1498, 0.5433], ["O", 0.6005, 0.2485, 0.5904], ["Pr", 0.2111, 0.9883, 0.3665], ["O", 0.6257, 0.2096, 0.4657], ["Pr", 0.7838, 0.2315, 0.6418], ["O", 0.9586, 0.1679, 0.2827], ["O", 0.927, 0.1644, 0.4556], ["O", 0.6201, 0.7295, 0.5279], ["O", 0.3518, 0.6575, 0.5765], ["O", 0.1623, 0.1843, 0.3628], ["Pr", 0.0876, 0.6741, 0.8621], ["Pr", 0.0358, 0.7873, 0.4779], ["Pr", 0.4537, 0.1973, 0.667], ["O", 0.0609, 0.7325, 0.3857], ["O", 0.3243, 0.0034, 0.6085], ["O", 0.6915, 0.0819, 0.3294], ["Pr", 0.5265, 0.9018, 0.8666], ["O", 0.9287, 0.7489, 0.5624], ["Pr", 0.5235, 0.051, 0.3927], ["O", 0.7189, 0.8074, 0.3408], ["O", 0.4423, 0.2287, 0.3951], ["O", 0.0118, 0.9207, 0.3118], ["Pr", 0.6768, 0.5849, 0.8457], ["O", 0.656, 0.5637, 0.6152], ["H", 0.0492, 0.7363, 0.2525], ["H", 0.0643, 0.5604, 0.2523], ["H", 0.7225, 0.4597, 0.2435], ["H", 0.4276, 0.7686, 0.1932], ["H", 0.515, 0.3148, 0.9116], ["H", 0.4618, 0.6174, 0.904], ["H", 0.0698, 0.0169, 0.8722], ["H", 0.9141, 0.7803, 0.9127]]}, "definitions": "The barrier for holes is the channel's valence edge less the insulator's, and that for electrons is the insulator's conduction edge less the channel's. By our own rule, the glass's valence edge passes over one filled level for every 20 anions, which in oxides usually puts it 0.2 to 0.7 eV under the highest, and with nitrogen can put it further. Its conduction edge passes over up to as many empty levels that are spread over fewer than ten atoms.", "run_times": ["r²SCAN and HSE06 on the channel in our DFT code, 2 runs (3 to 12 atoms): 8 to 30 s each on 16 vCPUs (AMD EPYC, Intel Xeon).", "melt, quench and vibrations of the glass with PET-MAD, 6 runs (95 atoms): 1,530 to 3,794 s each on 4 vCPUs (AMD EPYC).", "r²SCAN relaxation of the glass in our DFT code, 6 runs (95 atoms): 206 to 412 s each on 16 vCPUs (AMD EPYC).", "levels of the glass in our DFT code, once with HSE06 and twice with dielectric-dependent PBE0, 6 runs (95 atoms): 290 to 715 s each on 16 vCPUs (AMD EPYC, Intel Xeon).", "melt and quench of the film with PET-MAD, 16 runs (112 atoms): 1,298 to 3,862 s each on 4 vCPUs (AMD EPYC, Intel Xeon).", "relaxation of the sheet on the film with PET-MAD and D3, 16 runs (148 atoms): 189 to 588 s each on 4 vCPUs (AMD EPYC, Intel Xeon).", "r²SCAN+rVV10 relaxation of the stack in our DFT code, 16 runs (148 atoms): 79 to 340 s each on 16 vCPUs (AMD EPYC, Intel Xeon)."]}